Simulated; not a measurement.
{"formula": "Ti4MnFe3", "space_group": "P4/mmm", "property": "electric field gradients and quadrupole couplings", "method": {"name": "r²SCAN", "program": "dft", "known_error": "In our tests on 74 crystals, none a known magnet or with a U, 83 quadrupole couplings lay typically 10% from the measured ones, but small ones can be far off, and in four salts with nearly degenerate d orbitals Fe's Mössbauer splittings were mostly 1.6 to 3 times too large."}, "notes": ["The gradients are for atoms at rest. Vzz is the tensor's principal value of largest size. A coupling is the size of eQVzz/h, for the isotope's tabulated quadrupole moment Q (Stone, IAEA, INDC(NDS)-0833, 2021). A site's number counts its element's sites in the structure's order.", "The gradients are those of the magnetic state, whose order, uneven filling of the orbitals or slight distortion can give a site a gradient or an asymmetry that the structure's symmetry forbids. Where it makes a site's atoms differ, the largest is given. An NQR line leaves out the hyperfine field of that order, which would split it.", "The remaining notes are on the crystal's structure and ground state.", "r²SCAN puts the magnetic metals Cr, Fe and Co too low in energy beside many of their compounds, so one that has been made can seem unstable, most of all where that element is among its competing phases.", "r²SCAN can give a metal moments that are too large, or that the real one lacks, and can choose the wrong order."], "caution": "Some of these results are doubtful; see the notes after them.", "values": {"sites": {"Ti1": {"Vzz_1e21_V_per_m2": null}, "Ti2": {"Vzz_1e21_V_per_m2": null}, "Mn": {"Vzz_1e21_V_per_m2": 1.85, "asymmetry": 0.0, "Vzz_axis": "along c", "isotope": "55Mn", "quadrupole_coupling_size_MHz": 14.7, "highest_NQR_line_MHz": 4.42}, "Fe1": {"Vzz_1e21_V_per_m2": -0.43, "asymmetry": 0.0}, "Fe2": {"Vzz_1e21_V_per_m2": -0.47, "asymmetry": 0.0}}}, "structure": {"cell": {"a": 2.945, "c": 11.838}, "sites": [["Ti", "2g", 0, 0, 0.1268], ["Ti", "2g", 0, 0, 0.3756], ["Mn", "1c", 0.5, 0.5, 0], ["Fe", "1d", 0.5, 0.5, 0.5], ["Fe", "2h", 0.5, 0.5, 0.2533]], "relaxed_in": "r²SCAN", "starting_structure": "a calculated one from the Alexandria database"}, "ground_state": {"method": "r²SCAN", "program": "dft", "energy_above_hull_meV_per_atom": 8, "magnetic_order": "antiferromagnetic", "kind_of_order_is_decided_in_this_method": false}, "notes_on_the_results": {"notes": ["In 10²¹ V/m², Vzz comes out as −0.09 (asymmetry 0.00) at Ti1 and +0.16 (asymmetry 0.00) at Ti2. That isn't given as a value, since it changes much with the k-points.", "By Löwdin's projections, Mn's d orbitals hold 5.99 electrons, and dxy + dx²−y² − (dxz + dyz)/2 − dz² is +0.02, with z along the axis of Vzz. These counts move charge from anions to cations, so they compare only between sites with like neighbours, and to about 0.03 electron. A positive imbalance makes Vzz more positive, but uneven p orbitals, which aren't counted, often outweigh it.", "At Fe1 and Fe2, a coarser mesh of k-points may change the gradient by up to a quarter, or by 0.04 × 10²¹ V/m² where it is small.", "The remaining notes are on the crystal's structure and ground state.", "The magnetic order is undecided, since the lowest states are too close to rank with confidence."]}, "run_times": {"this_property": ["r²SCAN single point with electric field gradients, 2 runs (16 atoms, spin-polarised): 78 s (576 k-points) and 1.8 min (900 k-points) on 16 vCPUs (AMD EPYC).", "r²SCAN single point (16 atoms, 576 k-points, spin-polarised): 95 s on 16 vCPUs (AMD EPYC).", "Together these used 75 vCPU-minutes."]}}